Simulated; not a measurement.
{"reaction": "[LuMe3]2 → 2 LuMe3", "what": "Splitting the dimer of trimethyllutetium, in the gas", "ligands": {"Me": "methyl"}, "about": "Each species is calculated as one uncharged molecule in vacuum, in its lowest form found, whatever its form in a real solid, liquid or vapour. Molecules are chosen to fill series, and some have never been made.", "series": ["Splitting the dimer of MMe3, in the gas", "Splitting the dimer of LuZ3, in the gas"], "method": {"program": "The DFT code, in Gaussian basis sets, with all electrons and scalar relativity (X2C).", "structures": "Shapes, conformers and spins were searched with the learned potential OrbMol-v2. The lowest few of each spin were then relaxed in PBE0-D3(BJ), which also gave the harmonic vibrations. That used x2c-TZVPPall on C and H, and the energies' basis on other atoms.", "energies": "Single points on those structures, each with a search for lower electronic states, in x2c-TZVPPall (quadruple zeta from K on) with added diffuse functions, and with no counterpoise correction. Open shells are unrestricted, and so is a singlet where that lowers it. Each species has the spin that is lowest in ωB97M-V, which is the main method. ωB97M(2) is a double hybrid.", "CCSD(T)": "On restricted Hartree–Fock orbitals, in x2c-TZVPPall, plus MP2's change on going to x2c-QZVPPall with added diffuse functions. Hf to Hg instead have cc-pwCVTZ-PP and cc-pwCVQZ-PP, with core potentials. The valence is correlated, with any shells just under it, and the rest is frozen. It isn't extrapolated to a complete basis.", "thermal_terms": "An ideal gas at 1 bar, of rigid rotors with PBE0-D3(BJ)'s unscaled harmonic vibrations. The entropy of modes under about 100 cm⁻¹ is damped by Grimme's formula. Only one conformer counts, so entropies and free energies of floppy molecules are rough. All the methods share these terms, and the spin–orbit shift.", "charges_and_bond_orders": "Intrinsic charges and spin populations come from the DFT code's own form of intrinsic atomic orbitals, and bond orders are Wiberg–Mayer indices in similar orbitals.", "spin_orbit_coupling": "Its shift is that of self-consistent two-component PBE0, in a triple-zeta basis with spin–orbit core potentials on heavy atoms. A light degenerate radical has its first-order lowering instead, and a free F, Cl or Br atom has its hydride's shift plus that lowering (an atom's from the DFT code's built-in PBE atom)."}, "check_against_measurements": "This reaction counts as unchecked, as the check had too few cases like it. On 20 measured enthalpies of splitting dimers (halides of Li, Na, K, Al, Ga, In, Sn and Fe, and Al2Me6), ωB97M-V is off by a mean of 5 kJ/mol (3.1%), and passes the marks that were set beforehand.", "check_of_the_search": "Of 139 random reactions that were searched again, with 2.5 times the effort and other random starts, 0 of 263 species and 2 of 32 saddles came out over 4 kJ/mol lower. The largest fall in a barrier was 41 kJ/mol (13%). The reaction enthalpies moved by a mean of 0.1 kJ/mol (0.04%). That leaves out 1 whose repeat hadn't ended.", "products_less_reactants": {"enthalpy_at_298_K_kJ_per_mol": {"ωB97M-V": 224.4, "PBE0-D3(BJ)": 219.2, "r²SCAN-D4": 227.4, "ωB97M(2)": 231.1, "CCSD(T)": 231.4}, "agreement": "The 5 values agree on its sign. They span 12 kJ/mol, or 5% of ωB97M-V's.", "its_parts_kJ_per_mol": {"ωB97M-V electronic energy": 231.5, "spin–orbit shift": -1.4, "PBE0-D3(BJ) zero-point energy": -5.9, "heating to 298 K": 0.2}, "PBE0-D3(BJ)_entropy_at_298_K_J_per_mol_K": 185, "ωB97M-V_Gibbs_energy_at_1_bar_kJ_per_mol": {"298 K": 169, "500 K": 131, "700 K": 93}, "D3(BJ)_dispersion's_part_of_PBE0's_value_kJ_per_mol": 17.6}, "ceilings_on_the_rate": {"method": "A rough ceiling, as no path was searched: the equilibrium constant, times the rate at which the two products would rejoin if every collision of hard spheres 5 Å across did so, and at most kT/h. A barrier to rejoining, a change of spin or the need to line up makes the real rate lower, perhaps by powers of ten. It's the forward rate alone, in the high-pressure limit, so a small molecule at a reactor's pressure can be far slower, and a surface far faster. The rates aren't checked against measurements, and an error of 10 kJ/mol changes one 8-fold at 300 °C. The methods share their entropies, whose error can be tenfold too, and isn't in the spread.", "200 °C": {"log10_of_the_rate_per_s": {"ωB97M-V": -5.7, "PBE0-D3(BJ)": -5.2, "r²SCAN-D4": -6.1, "ωB97M(2)": -6.5, "CCSD(T)": -6.5}, "spread_across_methods_in_powers_of_ten": 1.3, "in_ωB97M-V": {"set_by": "the products' parting", "ΔH_kJ_per_mol": 222, "log10_of_the_prefactor_of_exp(−ΔH/RT)_per_s": 18.8}}, "300 °C": {"log10_of_the_rate_per_s": {"ωB97M-V": -1.4, "PBE0-D3(BJ)": -1.0, "r²SCAN-D4": -1.7, "ωB97M(2)": -2.1, "CCSD(T)": -2.1}, "spread_across_methods_in_powers_of_ten": 1.1, "in_ωB97M-V": {"set_by": "the products' parting", "ΔH_kJ_per_mol": 221, "log10_of_the_prefactor_of_exp(−ΔH/RT)_per_s": 18.7}}, "400 °C": {"log10_of_the_rate_per_s": {"ωB97M-V": 1.6, "PBE0-D3(BJ)": 2.0, "r²SCAN-D4": 1.3, "ωB97M(2)": 1.0, "CCSD(T)": 1.0}, "spread_across_methods_in_powers_of_ten": 0.9, "in_ωB97M-V": {"set_by": "the products' parting", "ΔH_kJ_per_mol": 219, "log10_of_the_prefactor_of_exp(−ΔH/RT)_per_s": 18.6}}}, "species": [{"species": "[LuMe3]2", "name": "trimethyllutetium dimer", "formula": "C6H18Lu2", "spin": "singlet", "starts_relaxed": {"by the learned potential": 56, "by DFT, until clearly higher": 4}, "in_PBE0-D3(BJ)": {"bonds_to_the_centre": [{"ligand": "Me", "count": 2, "binds": "bridging", "distances_Å": {"Lu–C": [2.405, 2.473]}, "sum_of_those_bonds'_orders": 0.92, "ligand's_intrinsic_charge_e": -0.37}, {"ligand": "Me", "count": 4, "distances_Å": {"Lu–C": 2.298}, "bond_order": 0.79, "relaxed_force_constant_N_per_m": 153, "ligand's_intrinsic_charge_e": -0.47}], "angles_degrees": {"C–Lu–C": [98, 111, 112]}, "distance_between_the_centres_Å": 3.264, "bond_order_between_the_centres": 0.12, "centre's_charge_e": {"intrinsic": 1.29, "Bader": 2.0}, "dipole_moment_D": 0.04, "highest_filled_level_eV": -6.46, "orbital_gap_eV": 5.34, "zero_point_energy_kJ_per_mol": 527.4, "entropy_at_298_K_J_per_mol_K": 627, "strongest_harmonic_infrared_bands_[cm⁻¹,km/mol]": [[423, 121], [429, 102], [477, 138], [544, 224], [1159, 123]], "atoms_Å": "Lu 0.000 0.000 0.000; C 1.811 0.570 -1.476; H 2.507 0.678 -2.322; H 2.472 0.215 -0.665; H 1.560 1.619 -1.237; C -1.240 1.845 0.582; H -1.578 2.451 -0.269; H -2.146 1.570 1.140; H -0.683 2.524 1.241; C 0.757 -1.156 1.835; H 1.286 -2.088 1.594; H 1.452 -0.559 2.441; H -0.061 -1.434 2.513; Lu 0.614 -0.882 -3.082; C 1.839 -2.745 -3.633; H 2.007 -2.857 -4.711; H 2.834 -2.749 -3.164; H 1.353 -3.673 -3.301; C -0.165 0.299 -4.890; H 0.287 1.298 -4.967; H 0.022 -0.196 -5.852; H -1.250 0.470 -4.837; C -1.208 -1.434 -1.507; H -2.079 -0.797 -1.271; H -1.149 -2.191 -0.705; H -1.567 -2.020 -2.367"}}, {"species": "LuMe3", "name": "trimethyllutetium", "formula": "C3H9Lu", "spin": "singlet", "starts_relaxed": {"by the learned potential": 16, "by DFT, until clearly higher": 1}, "in_PBE0-D3(BJ)": {"bonds_to_the_centre": [{"ligand": "Me", "count": 3, "distances_Å": {"Lu–C": 2.293}, "bond_order": 0.81, "relaxed_force_constant_N_per_m": 149, "ligand's_intrinsic_charge_e": -0.47}], "angles_degrees": {"C–Lu–C": [109]}, "centre's_charge_e": {"intrinsic": 1.41, "Bader": 1.95}, "dipole_moment_D": 3.94, "highest_filled_level_eV": -6.43, "orbital_gap_eV": 4.64, "zero_point_energy_kJ_per_mol": 260.8, "entropy_at_298_K_J_per_mol_K": 406, "strongest_harmonic_infrared_bands_[cm⁻¹,km/mol]": [[427, 150], [492, 120], [1150, 45], [3066, 57], [3075, 73]], "atoms_Å": "Lu 0.000 0.000 0.000; C 2.014 0.171 -1.083; H 2.722 0.693 -0.424; H 1.971 0.757 -2.009; H 2.484 -0.789 -1.331; C 0.305 -1.072 2.003; H 1.074 -0.532 2.572; H -0.586 -1.097 2.643; H 0.664 -2.105 1.912; C -0.841 2.098 0.380; H -0.092 2.668 0.947; H -1.757 2.113 0.984; H -1.043 2.683 -0.527"}}], "notes_on_the_results": {"remarks": ["The dimer is bridged by 2 Me."]}, "run_times": ["search over shapes, conformers and spins, with the learned potential OrbMol-v2, 2 runs (13 to 26 atoms): 45 to 414 s each on 4 vCPUs (AMD EPYC).", "PBE0-D3(BJ) relaxations and vibrations, in the DFT code (26 atoms): 2,411 s on 16 vCPUs (Intel Xeon).", "single points in four functionals, with PBE0's charges and bond orders, in the DFT code (26 atoms): 185 s on 16 vCPUs (AMD EPYC).", "PBE0-D3(BJ) relaxations and vibrations, in the DFT code (13 atoms): 138 s on 8 vCPUs (AMD EPYC).", "single points in four functionals, with PBE0's charges and bond orders, in the DFT code (13 atoms): 85 s on 8 vCPUs (AMD EPYC).", "PBE0 single points without and with spin–orbit coupling, in the DFT code (26 atoms): 57 s on 8 vCPUs (AMD EPYC).", "CCSD(T) in a triple-zeta basis, and MP2 in a quadruple-zeta one, in the DFT code (26 atoms): 64 s on one H200.", "PBE0 single points without and with spin–orbit coupling, in the DFT code (13 atoms): 13 s on 4 vCPUs (AMD EPYC).", "CCSD(T) in a triple-zeta basis, and MP2 in a quadruple-zeta one, in the DFT code (13 atoms): 85 s on 16 vCPUs (AMD EPYC)."]}